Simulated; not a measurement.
{"formula": "In4CrCl7", "space_group": "C2/m", "property": "relaxed structure and formation energy", "method": {"name": "r²SCAN+U+rVV10 (U = 1 eV on Cr)", "program": "dft", "known_error": "On oxides and halides with a U in our tests, it missed measured formation enthalpies by 0.03 eV per atom and volumes by 2% on average. Its competing phases and elements may have used any of our builds. Put on one zero, their energies agreed within 0.13 meV per atom in nine of ten, but about one magnetic run in fifty ended in another state."}, "notes": ["The hull is built from a list of measured and predicted phases of these elements, in the same method. Most of those were relaxed by a learned potential and then loosely by DFT, which in a few left the potential's cell as it was.", "The energies of the metals with a U, and of O₂, F₂ and Cl₂, each have a shift that is fitted to measured formation enthalpies.", "The states at the Fermi level are averaged over about 0.1 eV.", "A label such as In1 counts that element's sites, in the structure's order.", "The formation energy is relative to fcc In, Cr's fitted energy and Cl₂'s fitted energy.", "Our list of phases has no other structure of this formula, so none was compared.", "r²SCAN+U+rVV10 can choose the wrong magnetic order, or give one to a crystal that really has none."], "caution": "Some of these results are doubtful; see the notes after them.", "values": {"formation_energy_eV_per_atom": -1.082, "energy_above_hull_meV_per_atom": 49, "band_gap_eV": 0.0, "states_at_fermi_level_per_eV_per_atom": 0.25, "unenhanced_sommerfeld_coefficient_mJ_per_K2_per_mol_of_atoms": 0.59, "density_g_per_cm3": 4.01, "volume_Å3_per_atom": 26.2, "magnetic_order": "ferromagnetic", "kind_of_order_is_decided_in_this_method": false, "net_moment_μB_per_formula_unit": 3.35, "dimensions_of_bonding": 3, "is_polar": false, "nearest_neighbours_Å": {"Cr–Cl": 2.38, "In–Cl": 2.68}, "neighbours": {"In1": "8 Cl at 2.96 to 3.54 Å [1 more Cl at 3.96 Å]", "In2": "6 Cl at 2.68 to 3.26 Å and 1 In at 3.01 Å", "Cr": "6 Cl (2 at 2.38, 2 at 2.42 and 2 at 2.48 Å) [CrCl₆ octahedron]", "Cl1": "2 Cr at 2.48 Å (180° apart) and 4 In (2 at 3.26 and 2 at 3.51 Å)", "Cl2": "1 Cr at 2.38 Å and 4 In (2 at 3.23 and 2 at 3.42 Å)", "Cl3": "1 Cr at 2.42 Å and 4 In (2 at 2.89 and 2 at 3.54 Å)", "Cl4": "4 In (1 at 2.68, 1 at 2.96 and 2 at 3.07 Å)"}, "lowest_mixture_of_other_formulas": [{"formula": "In7Cl9", "space_group": "Pa-3", "share_of_atoms": 0.741, "formation_energy_eV_per_atom": -1.074, "structure_is_from": "the Materials Project"}, {"formula": "CrCl2", "space_group": "Pnnm", "share_of_atoms": 0.25, "formation_energy_eV_per_atom": -1.346, "structure_is_from": "the Materials Project"}, {"formula": "In", "share_of_atoms": 0.009}], "energy_above_that_mixture_meV_per_atom": 49}, "structure": {"cell": {"a": 19.324, "b": 4.951, "c": 6.829, "beta": 105.74}, "sites": [["In", "4i", 0.3131, 0, 0.7902], ["In", "4i", 0.4234, 0, 0.3712], ["Cr", "2a", 0, 0, 0], ["Cl", "2b", 0, 0.5, 0], ["Cl", "4i", 0.083, 0, 0.3299], ["Cl", "4i", 0.1014, 0, 0.857], ["Cl", "4i", 0.282, 0, 0.3405]], "relaxed_in": "r²SCAN+U+rVV10 (U = 1 eV on Cr)", "before_relaxation": {"source": "a calculated one from the Alexandria database", "space_group": "C2/m", "cell": {"a": 20.67, "b": 4.844, "c": 7.419, "beta": 106.44}, "sites": [["In", "4i", 0.3155, 0, 0.7566], ["In", "4i", 0.4222, 0, 0.3634], ["Cr", "2a", 0, 0, 0], ["Cl", "2b", 0, 0.5, 0], ["Cl", "4i", 0.069, 0, 0.3146], ["Cl", "4i", 0.099, 0, 0.8997], ["Cl", "4i", 0.2828, 0, 0.3322]]}}, "notes_on_the_results": {"notes": ["DFT reaches this structure both by itself and after a learned potential has taken the relaxation's first steps. No distortion of lower symmetry was looked for, except any that an order of spins or orbitals brings, so the crystal may be unstable against one.", "Through its 8 Cl, In1 shares faces with 4 In and 2 Cr, edges with 2 In, and corners with 8 In. Through its 6 Cl, In2 shares faces with 2 In, edges with 2 In and 2 Cr, and corners with 8 In (In–Cl–In 108 to 180°) and 2 Cr. Through its 6 Cl, Cr shares faces with 4 In, edges with 4 In, and corners with 4 In and 2 Cr (Cr–Cl–Cr 180°).", "The magnetic order is undecided, since the lowest states are too close to rank with confidence.", "Occupations of the d shells' natural orbitals, out of 1 for each spin, with U = 1 eV on Cr: Cr, majority 0.99 × 2, 0.98, 0.72, 0.33 and minority 0.20, 0.14, 0.06 × 2, 0.05.", "The electrons with a U may settle in several states, and this is the lowest that a search found in this cell.", "The crystal comes out as a metal with its U, which suits insulators: a U favours moments, and an order of charges or orbitals that would open a gap can be missed."]}, "run_times": {"relaxation_and_ground_state": ["The learned potential PET-OMat, first guess at the structure, which DFT may not use (12 atoms): 10 s on 4 vCPUs (Intel Xeon).", "r²SCAN+U+rVV10 single point, 14 runs (12 atoms, spin-polarised): from 7 s (15 k-points, light settings) to 23 s (36 k-points) on 4 vCPUs, summing to 4.0 min.", "r²SCAN+U+rVV10 single point, 16 runs (spin-polarised, light settings): from 8 s (12 atoms, 96 k-points) to 2.4 min (48 atoms, 60 k-points) on 16 vCPUs, summing to 7.1 min.", "r²SCAN+U+rVV10 search for the lowest filling of the orbitals, 3 runs (12 atoms, 9 k-points, spin-polarised, light settings): 17 to 22 s each on 4 vCPUs, summing to 60 s.", "r²SCAN+U+rVV10 relaxation, 6 runs (spin-polarised): from 10 s (12 atoms, 48 k-points, 2 steps) to 2.7 min (24 atoms, 144 k-points, 9 steps) on 16 vCPUs (Intel Xeon), summing to 5.8 min.", "r²SCAN+U+rVV10 single point with band energies, 3 runs (12 atoms, 288 k-points, spin-polarised): from 26 s (bands at 15 k-points) to 32 s (bands at 55 k-points) on 16 vCPUs (Intel Xeon), summing to 87 s.", "Together these used 4.2 vCPU-hours."]}}